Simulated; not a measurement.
{"formula": "Sr2Sb2O2S3", "space_group": "C2/m", "property": "band gap under pressure", "method": {"name": "r²SCAN, from cells of slightly less and more volume with the shape and atoms relaxed, at 0 K", "program": "dft", "known_error": "In our tests of r²SCAN on nine mostly stiff crystals without moments, the gap's dE/d ln V was on average 1.0 eV from the measured one and its dE/dP 7 meV per GPa, though a soft crystal's error per GPa can be many times that."}, "notes": ["The slopes leave out spin–orbit coupling, which can change them.", "The remaining notes are on the crystal's structure and ground state.", "The gap in r²SCAN is typically 20 to 30% too narrow, by our tests."], "caution": "Some of these results are doubtful; see the notes after them.", "values": {"gap_slope_with_pressure_meV_per_GPa": -23.6, "gap_slope_with_log_volume_eV": 1.1, "least_direct_gap_slope_with_log_volume_eV": 0.28, "hydrostatic_bulk_modulus_GPa": 46.5}, "structure": {"cell": {"a": 13.006, "b": 3.904, "c": 9.479, "beta": 124.6}, "sites": [["Sr", "4i", 0.0933, 0, 0.3881], ["Sb", "4i", 0.3079, 0, 0.8576], ["O", "4i", 0.3151, 0, 0.6581], ["S", "2a", 0, 0, 0], ["S", "4i", 0.3661, 0, 0.2988]], "relaxed_in": "r²SCAN", "starting_structure": "a calculated one, made by putting other elements into a structure from the Materials Project or the Crystallography Open Database and relaxing it with the learned potential PET-OMat"}, "ground_state": {"method": "r²SCAN", "program": "dft", "energy_above_hull_meV_per_atom": 5, "band_gap_eV": 1.34, "band_gap_with_spin_orbit_eV": 1.29, "magnetic_order": "none"}, "notes_on_the_results": {"notes": ["With 2% less and more volume (steps of 0.02 in ln V), and the shape and atoms relaxed, the pressure changes by +0.99 and −0.88 GPa, which is a bulk modulus of 46.5 GPa. Each 1% of volume changes a by 0.40%, b by 0.24% and c by 0.49%, and the angles too.", "The r²SCAN gap changes by −23 meV when squeezed and by +21 meV when stretched, so dE/d ln V is 1.10 eV and dE/dP is −23.6 meV per GPa.", "The least direct gap changes by −6 meV when squeezed and by +5 meV when stretched, so its dE/d ln V is 0.28 eV and its dE/dP is −6.1 meV per GPa.", "A slope of under 1 eV in the volume is within the method's error, so even its sign is unsure."]}, "run_times": {"this_property": ["r²SCAN relaxation in a fixed cell, 7 runs (9 atoms, 200 k-points): from 10 s (2 steps) to 23 s (4 steps) on 16 vCPUs (AMD EPYC), summing to 1.9 min.", "r²SCAN single point with band energies, 3 runs (9 atoms, 48 k-points, bands at 61 k-points): 17 s each on 4 vCPUs (AMD EPYC), summing to 51 s.", "Together these used 33 vCPU-minutes."]}}